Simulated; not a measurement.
{"formula": "HfNiRhPt", "space_group": "Pmmm", "property": "orbital make-up of the electronic states", "method": {"name": "r²SCAN, with Löwdin's projections of the states", "program": "our DFT code", "known_error": "In our tests on 61 crystals, our DFT code and VASP agreed within 0.05 eV on a centre and 1 point on a share nine times in ten, but another choice of orbitals often changes a share by 10 to 60% of itself, and typically moves a centre by 0.1 eV, or by 0.3 for an early metal's d and 0.7 for a metal's p."}, "notes": ["Our DFT code projects the states on free atoms' orbitals, made orthogonal by Löwdin's method, and our own script averages over energy, so counts and shares are approximate.", "A shell's centre is the mean energy of the middle 80% of its filled states, over all its element's atoms, and its marks are the means around their 10% and 90% points. Its count includes its share of the bonds, so a formally empty shell has one too.", "Energies are from the Fermi level, and states are counted down to −12 eV, or −17 for Hf 5d. A shell may have gaps between its marks, so its centre is a mean and needn't be a level. Weight in a distant band can pull a mark far out, and the centre too.", "Densities of states are of both spins, and are converged to about 5%, except beside narrow peaks and in dips. Those at the Fermi level are averaged over about 0.1 eV, so beside a steep edge they take in its tail.", "The rest of the states lies in shells that aren't named, such as most elements' outer s, or in no orbital, as between the atoms. Most metals' empty p shells aren't projected on, so their neighbours' counts and shares take in part of that weight.", "These states are calculated without spin–orbit coupling, which would split Hf 5d and Pt 5d.", "The remaining notes are on the crystal's structure and ground state.", "r²SCAN can give a metal moments that are too large, or that the real one lacks, and can choose the wrong order."], "structure": {"cell": {"a": 3.793, "b": 3.856, "c": 4.007}, "sites": [["Hf", "1a", 0, 0, 0], ["Ni", "1g", 0, 0.5, 0.5], ["Rh", "1f", 0.5, 0.5, 0], ["Pt", "1d", 0.5, 0, 0.5]], "relaxed_in": "r²SCAN", "starting_structure": "a calculated one from the Alexandria database"}, "values": {"filled_shells": {"Hf 5d": {"electrons_per_atom": 3.0, "centre_eV": -3.38, "lower_mark_eV": -5.7, "upper_mark_eV": -0.9}, "Ni 3d": {"electrons_per_atom": 8.8, "centre_eV": -1.81, "lower_mark_eV": -3.7, "upper_mark_eV": -0.8}, "Rh 4d": {"electrons_per_atom": 8.3, "centre_eV": -2.74, "lower_mark_eV": -5.1, "upper_mark_eV": -0.9}, "Pt 5d": {"electrons_per_atom": 8.9, "centre_eV": -3.93, "lower_mark_eV": -5.5, "upper_mark_eV": -1.5}}, "states_at_the_fermi_level_per_eV_per_atom": 0.42, "mean_states_per_eV_per_atom_in_ranges_from_the_fermi_level": {"−1.5 to 0 eV": 1.2, "−0.3 to 0 eV": 0.4, "0 to 0.3 eV": 0.51, "0 to 1.5 eV": 0.26}, "shares_at_the_fermi_level_percent": {"Ni 3d": 41, "Rh 4d": 27, "Pt 5d": 15, "Hf 5d": 7, "the rest": 10}, "states_at_the_fermi_level_per_eV_per_atom_of_its_element": {"Hf 5d": 0.11, "Ni 3d": 0.7, "Rh 4d": 0.46, "Pt 5d": 0.26}}, "ground_state": {"method": "r²SCAN", "program": "our DFT code", "energy_above_hull_meV_per_atom": 0, "magnetic_order": "ferromagnetic"}, "notes_on_the_results": {"notes": ["Within 1.5 eV of the Fermi level the density of states, per eV and atom and averaged over about 0.1 eV, is highest (1.95) at −1.25 eV. Within 1.5 eV of the Fermi level it is lowest (0.072) at +0.70 eV."]}, "run_times": {"this_property": ["Our DFT code, r²SCAN single point with density of states (4 atoms, 9×9×9 k-mesh, 4,624-point k-mesh for the density of states, spin-polarised): 31 s on 16 vCPUs (AMD EPYC)."]}}